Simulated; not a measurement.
{"formula": "ZnGa2S4", "space_group": "P-42m", "property": "second-order optical susceptibility", "method": {"name": "r²SCAN perturbation theory to third order, for the electrons at low frequency with the ions held", "program": "The DFT code, with our own scripts for the figures over directions", "known_error": "In our tests on 17 crystals with gaps over 1.5 eV in r²SCAN, a main entry was typically 15% from the one measured with infrared light and at worst 3 times it, in NaNO₂, and small entries were far rougher."}, "notes": ["The response has local fields but no excitons, and keeps r²SCAN's own gap, which is about 2.5 eV on its k-mesh, though a mesh can miss the band edges.", "d is half of χ⁽²⁾, in Voigt's notation with x, y and z along a, b and c. Symmetry, and Kleinman's at low frequency, gives the entries that aren't listed, and all change sign in the inverted crystal.", "A powder's d is Kurtz and Perry's root mean square over orientations, which ignores phase matching. The largest d is a size, without its sign.", "A direction in square brackets is a lattice vector's.", "The remaining notes are on the crystal's structure and ground state.", "A real form can lie above another if it is made at high pressure or temperature. DFT can also misrank two forms, as r²SCAN puts rutile above anatase, and hcp Co above bcc.", "The gap in r²SCAN is typically 20 to 30% too narrow, by our tests."], "caution": "The crystal's structure or ground state is in some doubt; see the notes after the results.", "structure": {"cell": {"a": 5.191, "c": 5.387}, "sites": [["Zn", "1a", 0, 0, 0], ["Ga", "2f", 0.5, 0, 0.5], ["S", "4n", 0.2621, 0.2621, 0.2453]], "relaxed_in": "r²SCAN", "starting_structure": "a calculated one from the Materials Project"}, "values": {"powder_d_pm_per_V": 11.2, "largest_d_with_pump_and_harmonic_polarised_alike_pm_per_V": 15.3, "light_polarised_for_that_d": "along [111]", "d_pm_per_V": {"d14": 13.2}, "refractive_indices_for_light_polarised": {"across c": 2.364, "along c": 2.34}, "miller_ratio_pm_per_V": 0.119}, "ground_state": {"method": "r²SCAN", "program": "dft", "energy_above_hull_meV_per_atom": 9, "magnetic_order": "none"}, "notes_on_the_results": {"notes": ["Miller's ratio is the powder's d over the cube of the mean linear susceptibility. The run bounds its own numerical error at 0.03 pm/V in an entry of d.", "The remaining notes are on the crystal's structure and ground state.", "The crystal lies 9 meV per atom above another structure of this formula, one from the Materials Project in space group I-4."]}, "run_times": {"this_property": ["r²SCAN DFPT Raman tensors and χ⁽²⁾ with their ground state (7 atoms, 5×5×5 k-mesh, 294-point k-mesh for the density and further k-points of its own for the field's response): 35 s on 16 vCPUs (AMD EPYC)."]}}